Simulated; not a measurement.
{"step": "Ru(cymene)(chd)* + O* → Ru(chd)* + cyclo[C(CH(CH3)2)CH(O)CHC(CH3)CHCH]*", "abbreviations": {"cymene": "p-cymene, C10H14", "chd": "1,3-cyclohexadiene, C6H8"}, "face": "Ru(0001)", "about": "Part of a network of reactions for the thermal atomic layer deposition of Ru on itself. The slab was cut from the crystal at rev-vdW-DF2's lattice (a = 2.711, c = 4.276 Å), and is 6.4 Å thick, with its lowest 50% of atoms held. In rev-vdW-DF2's tests of this slab with Cl, CO and an adatom, a finer k-mesh than the energies' moved an energy of adsorption by up to 0.01 eV (0.5%), a wider cell (where the site was the same) by 0.01 eV (0.6%), and more held layers by 0.07 eV (3.3%), where the percentages are of those energies' mean size.", "method": "Plane-wave PAW DFT in our DFT code. rev-vdW-DF2 made the structures and vibrations, from starts that learned potentials proposed, and r²SCAN+rVV10, optB88-vdW and RPBE are single points on those structures. optB88-vdW is close kin to rev-vdW-DF2, so their agreement shows little, and RPBE has no dispersion, so it binds large fragments too weakly. A star marks what is adsorbed. Each fragment is alone in its cell on a clean face, where a film that grows is crowded and rough. Energies are electronic, with no zero-point energy unless they say so. The slab is Ru100, with its lowest 50 atoms held, in a cell of 1.59 nm² by 27.5 Å, with a dipole correction. Its k-mesh is 2×2 shifted for structures and 3×3 shifted for energies, which are extrapolated from a Gaussian smearing of 0.2 eV. Each energy had a search for lower electronic states. rev-vdW-DF2's also tested for a magnet, and the other methods have spin only where it found one. Wavenumbers are with the slab held still, so by the reduced mass the stretch of a bond to one of its atoms is too low, by up to about half where that atom is much the lighter. Reactants and products are each at their lowest found, and apart, from runs that aren't among those timed here. For a metal complex that any cycle doses, a whole silane, H2, O2, O3 and N2O, that is only among the forms in which it lands from the gas. Atoms count as bonded within 1.22 times the sum of their covalent radii plus 0.1 Å, and hollows of different stacking aren't told apart.", "search": "The learned potential PET-MAD began 64 scans, and refined the lowest. Another learned potential climbed from 32 copies of the lowest tops. DFT tried 4 of the lowest paths, and a lower one may exist. Moves between sites and conformers are taken to be faster than the step. One calculator jumped between all these structures, which is the likely cause of any warning on its trajectory's energy.", "known_errors": ["Against 15 barriers of small molecules on Ru, Rh, Ir and NiAl, derived from measurements (three are those of functionals that match molecular beams, one of them RPBE), the mean absolute error was 0.41 eV (46% of the mean size) in rev-vdW-DF2, 0.50 (55%) in r²SCAN+rVV10, 0.35 (39%) in optB88-vdW and 0.16 (18%) in RPBE. On average rev-vdW-DF2 put the 7 from the gas 0.56 eV (77%) too low, the 5 splittings on the surface 0.29 eV (31%) too low and the 3 recombinations 0.28 eV (22%) too high. In rev-vdW-DF2, 29 differences between them of over 0.2 eV (0.87 on average) were 58% off, and 86% had the right sign. So rev-vdW-DF2 missed our pass mark (0.2 eV and 25%, with differences under 50% off and 85% right in sign). RPBE met it. Trends between faces are barely tested. No measured case had a halogen, a precursor or a large ligand, or was on Mo or a silicide.", "In all 26 whole reactions that were checked against tabulated enthalpies (of metal halides, carbonyls and RuO₄), all four methods put the way from the gaseous precursor to the film too far uphill, by a mean 1.6 to 1.9 eV a molecule (47% to 57% of the mean size). Their spread doesn't show this error, and how it's shared among the steps is unknown.", "A random 162 steps were searched again on PET-MAD alone, about three times as hard and from another seed. In rev-vdW-DF2 its top was over 0.1 eV lower (about 14% of a typical barrier) in 24, and that much higher in 11. Only 10 of the lower ones were converged saddles that lead to the products, and those were at most 0.5 eV lower.", "As a test of the program alone, VASP made r²SCAN+rVV10 single points on the same structures for 1099 steps of smaller fragments without spin. Its barriers differed from our DFT code's by a mean 0.004 eV (0.6% of their mean size), and by at most 0.03."], "outcome": "On the lowest proposed path DFT couldn't converge this step's saddle, so the barrier is only an estimate, which may be too high or too low. The top is no stationary point: DFT relaxed it with its reacting coordinates held where PET-MAD's path was highest, and with springs on any other bond within the adsorbate that was about to part. Its distances from the slab were held too, as a first relaxation slid away from that point or was otherwise unsound. ", "reaction_energy_eV": {"rev-vdW-DF2": -1.17, "r²SCAN+rVV10": -1.24, "optB88-vdW": -1.14, "RPBE": -0.86, "range": "0.38 eV, 34% of their mean size (0.10 eV without RPBE)", "signs": "agree"}, "in_rev-vdW-DF2": {"apart": {"Ru(cymene)(chd)*": "C to 1 Ru (×3); H to 1 Ru", "O*": "O to 3 Ru", "Ru(chd)*": "Ru to 3 Ru", "cyclo[C(CH(CH3)2)CH(O)CHC(CH3)CHCH]*": "H to 1 Ru; C to 1 Ru (×5); O to 1 Ru"}, "at_the_top": {"bonds_to_the_slab_Å": {"C6–Ru(s)": [2.25], "C7–Ru(s)": [2.17], "C9–Ru(s)": [2.23], "C11–Ru(s)": [2.21], "C22–Ru(s)": [2.23], "C24–Ru(s)": [2.22], "O40–Ru(s)": [2.0, 2.0, 2.03]}, "own_bonds_Å": {"C2–C6": 1.51, "Ru1–C7": 2.47, "C6–C7": 1.47, "C7–C9": 1.46, "C9–C11": 1.48, "C11–C12": 1.55, "C12–C14": 1.54, "C12–C18": 1.53, "C11–C22": 1.44, "C6–C24": 1.43, "C22–C24": 1.46, "Ru1–C26": 2.07, "Ru1–C28": 2.1, "C26–C28": 1.43, "Ru1–C30": 2.08, "C28–C30": 1.45, "C30–C32": 1.52, "C32–C35": 1.54, "Ru1–C38": 2.07, "C26–C38": 1.45, "C35–C38": 1.52}, "bader_charge_e": -1.11, "bader_charges_e": {"Ru1": 0.48, "C2": 0.02, "C6": -0.07, "C7": -0.21, "C9": -0.18, "C11": -0.1, "C12": 0.06, "C14": 0.03, "C18": 0.01, "C22": -0.12, "C24": -0.11, "C26": -0.11, "C28": -0.11, "C30": -0.08, "C32": 0.05, "C35": 0.05, "C38": -0.07, "O40": -0.9}, "work_function_eV": {"clean": 5.29, "with_it": 4.17}, "d_band_centre_of_the_bonded_atoms_when_clean_eV": -1.46, "moment_of_the_cell_μB": 0.32, "largest_move_of_a_slab_atom_Å": 0.13}}, "notes": ["Ru(cymene)(chd)* is taken as it lands from the gas, with no full bond from its Ru to the slab. A form with one may be much lower, and may be the one in which it lands on another face.", "Whatever has over nine atoms other than H is in a wider cell than the rest. Each energy is taken against its own cell's clean slab."], "run_times": ["a search for a fragment's poses with the learned potential PET-MAD (139 atoms): 688 s on 16 vCPUs (AMD EPYC).", "a search for a step's saddles with the learned potential PET-MAD (140 atoms): 8,344 s on 16 vCPUs (AMD EPYC).", "rev-vdW-DF2 search for a saddle and its ends in our DFT code, with the learned potential PET-MAD choosing the steps (140 atoms): 36,908 s on 16 vCPUs (AMD EPYC).", "rev-vdW-DF2 relaxation of a slab in our DFT code (100 atoms): 82 s on 16 vCPUs (AMD EPYC).", "rev-vdW-DF2 single point on a slab in our DFT code, with a search for lower electronic states, 2 runs (100 atoms): 43 to 1,062 s each on 16 vCPUs (AMD EPYC).", "r²SCAN+rVV10 single point on a slab in our DFT code, with a search for lower electronic states (100 atoms): 330 s on 16 vCPUs (AMD EPYC).", "optB88-vdW single point on a slab in our DFT code, with a search for lower electronic states (100 atoms): 94 s on 16 vCPUs (AMD EPYC).", "RPBE single point on a slab in our DFT code, with a search for lower electronic states (100 atoms): 73 s on 16 vCPUs (AMD EPYC).", "searches for saddles and their ends with a learned potential, and not DFT (140 atoms): 27 s on one shared H100.", "rev-vdW-DF2 relaxation of a held top in our DFT code, with the learned potential PET-MAD choosing the steps (140 atoms): 490 s on 16 vCPUs (AMD EPYC).", "rev-vdW-DF2 single point on a slab in our DFT code, with a search for lower electronic states (140 atoms): 455 s on 32 vCPUs (AMD EPYC).", "r²SCAN+rVV10 single point on a slab in our DFT code, with a search for lower electronic states (140 atoms): 1,672 s on 32 vCPUs (Intel Xeon).", "optB88-vdW single point on a slab in our DFT code, with a search for lower electronic states (140 atoms): 555 s on 32 vCPUs (Intel Xeon).", "RPBE single point on a slab in our DFT code, with a search for lower electronic states (140 atoms): 1,204 s on 32 vCPUs (Intel Xeon).", "rev-vdW-DF2 force constants of an adsorbate by finite differences in our DFT code, 7 runs (140 atoms): 2,245 to 6,136 s each on 16 vCPUs (AMD EPYC, Intel Xeon)."]}